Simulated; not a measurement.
{"formula": "Sr2AuZn4Ga3", "space_group": "P-4m2", "property": "Mössbauer parameters", "of": {"nucleus": "197Au"}, "method": {"name": "r²SCAN", "program": "dft", "known_error": "Those of linear gold(I) were 11 to 38% too small, and those of square-planar gold(III) up to 1.9 mm/s off, most of all where the measured one is near zero."}, "notes": ["Spin–orbit coupling is left out, which can move the gradients at and beside Au. In our tests it moved some heavy elements' by next to nothing, and Bi's in Bi₂Se₃ by over half.", "The line was fitted to shifts from −1.47 to +2.45 mm/s, so one outside that range may be further off."], "structure": {"cell": {"a": 4.4, "c": 10.558}, "sites": [["Sr", "2g", 0, 0.5, 0.2504], ["Au", "1a", 0, 0, 0], ["Zn", "1c", 0.5, 0.5, 0.5], ["Zn", "1d", 0, 0, 0.5], ["Zn", "2g", 0, 0.5, 0.869], ["Ga", "1b", 0.5, 0.5, 0], ["Ga", "2g", 0, 0.5, 0.6292]], "relaxed_in": "r²SCAN", "starting_structure": "a calculated one from the Alexandria database"}, "values": {"sites": {"Au": {"isomer_shift_mm_per_s": null, "quadrupole_splitting_mm_per_s": 1.31, "Vzz_1e21_V_per_m2": 12.3, "asymmetry": 0, "Vzz_axis": "along c"}}}, "ground_state": {"method": "r²SCAN", "program": "dft", "energy_above_hull_meV_per_atom": 39, "magnetic_order": "none"}, "notes_on_the_results": {"notes": ["The parameters are for atoms at rest. Velocities are for the γ ray of 77.3 keV. The splitting has the sign of eQVzz, for the ground level's tabulated quadrupole moment Q of +547 mb (Stone, IAEA, INDC(NDS)-0833, 2021).", "At Au the isomer shift comes out as +4.00 mm/s.", "By Löwdin's projections in the DFT code, Au's d orbitals hold 9.70 electrons, and dxy + dx²−y² − (dxz + dyz)/2 − dz² is −0.01, with z along the axis of Vzz. These counts move charge from anions to cations, so they compare only between sites with like neighbours, and to about 0.03 electron. A positive imbalance makes Vzz more positive, but uneven p orbitals, which aren't counted, often outweigh it.", "The isomer shift is against a source in Pt, from the density at the nucleus by a straight line that is fitted to the measured shifts of 12 sites. It misses those by nearly a fifth of their range, so the shift isn't given as a value."]}, "run_times": {"this_property": ["r²SCAN single point with electric field gradients (10 atoms, 1,960 k-points): 64 s on 4 vCPUs (Intel Xeon).", "r²SCAN single point with electric field gradients on a coarser k-mesh as a check (10 atoms, 968 k-points): 37 s on 4 vCPUs (Intel Xeon).", "r²SCAN single point (10 atoms, 432 k-points): 41 s on 4 vCPUs (AMD EPYC).", "Together these used 9.5 vCPU-minutes."]}}